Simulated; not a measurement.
{"material": "P6/mmm YSi₂(10-11) on Pnma IrGe(101)", "family": "joints between two conductors", "design": {"substrate": "IrGe", "film": "YSi2 P6/mmm", "fit": 1}, "method": "One abrupt interface between two stoichiometric slabs in vacuum, at 0 K, with the film strained to the substrate. Indices are on the axes of each space group's standard setting. Each crystal was relaxed beforehand in r²SCAN+rVV10 in VASP. The learned potential PET-MAD ranked its faces and endings, and with D3 chose the arrangement, and but for magnetic metals and some other magnets set the film's thinning and inner displacements and each slab's far face, which DFT holds as they are. r²SCAN+rVV10 in our DFT code (PAW, 480 eV, dipole correction) relaxed up to 6 Å on each side of the interface, and the same atoms of each slab alone, for up to three pairs of endings. The values are those of the pair with the highest work of separation less the cost of its two cuts, which is the potential's less what the bare slabs gain in DFT.", "check_against_measurements": {"summary": "The works were compared with published values for 30 pairs. The 6 pairs of solid elements, whose values rest on estimated surface energies, were 0.27 J/m² off (root mean square), but the 24 of a metal on a carbide, nitride or boride, mostly measured as liquid drops and then raised by 28% (the median by which the solid metals' calculated surface energies exceed their liquids' measured surface tensions), were 1.3 J/m² too high on average, and their differences hardly beat predicting none (1.15 against 1.26 J/m²). The work functions of 41 faces, nearly all of elements, were 0.31 eV off, and 0.11 eV too low on average. Works between other compounds, and the distance, are unchecked. About a fifth of the library was added after this comparison: most of its magnets, ordered alloys and semimetals, every crystal of over 24 atoms, and those with Pr, Nd or a noble gas.", "properties": {"work of separation": {"bar": "missed, with an error in a change of 1.18 J/m², against a bar of 0.45 and 1.44 for predicting no change", "least_change_taken_as_resolved": "1.45 J/m²"}, "contact potential": {"bar": "missed, with an error in a change of 0.41 eV, against a bar of 0.30 and 0.82 for predicting no change", "least_change_taken_as_resolved": "0.45 eV"}}}, "warnings": ["Nothing tests how far the two crystals would react in time, or whether this interface could be grown. Other faces, endings or oxygen contents can give very different values."], "caution": "Some of these results are doubtful; see the notes after them.", "substrate": {"formula": "IrGe", "space_group": "Pnma", "lattice_lengths_A": [5.56, 3.551, 6.255], "face": "(101)", "cells_in_the_ending": 1, "outer_planes_before_relaxing": "Ge, Ir₂Ge at 0.7 Å, Ir₂Ge at 2.5 Å", "on_the_relaxed_bare_face": "each element's outermost atom lies at a depth of 0.0 Å for Ge and 0.6 Å for Ir", "bare_work_function_eV": 5.02}, "film": {"formula": "YSi2", "space_group": "P6/mmm", "lattice_lengths_A": [4.067, 4.067, 3.975], "face": "(10-11)", "cells_in_the_ending": 1, "outer_planes_before_relaxing": "Si, Y at 0.4 Å, Si at 0.9 Å, Si at 2.6 Å", "on_the_relaxed_bare_face": "each element's outermost atom lies at a depth of 0.0 Å for Si and 0.7 Å for Y", "note": "The lattice lengths are the unstrained crystal's, and the bare levels the strained film's.", "bare_work_function_eV": 4.14}, "fit": "4 cells of YSi₂(10-11) on 3 of IrGe(101), with [1-210] along [10-1], in 89.1 Å² and 132 atoms; the film is strained by +2.9% and +0.3% in the plane and −1.2% along its normal", "values": {"work_of_separation_J_per_m2": 2.53, "shortest_distance_across_A": 2.33, "contact_potential_eV": -0.88}, "standard_errors": {}, "definitions": {"work_of_separation_J_per_m2": "The energy to part the interface into two relaxed slabs, with the film still strained.", "shortest_distance_across_A": "The shortest distance between an atom of the substrate and one of the film.", "contact_potential_eV": "The film's work function less the substrate's, on the bare faces that join."}, "search": ["the learned potential PET-MAD, with D3's dispersion, relaxed 32 placings, and has a work of separation of 2.61 J/m² for this one", "IrGe ends, before relaxing and in one cell of its face, in Ge, Ir₂Ge at 0.7 Å, Ir₂Ge at 2.5 Å", "YSi₂ ends, before relaxing and in one cell of its face, in Si, Y at 0.4 Å, Si at 0.9 Å, Si at 2.6 Å"], "other_endings": [], "bonding": "shortest distance across 2.33 Å (Si–Ir, the film's atom first); contacts within 1.17 times their covalent radii and 0.7 Å of both atoms' shortest: Si–Ir 9.0 per nm² at 2.33–2.54 Å, Si–Ge 4.5 per nm² at 2.42–2.70 Å, Y–Ir 5.6 per nm² at 2.89–3.13 Å, Y–Ge 6.7 per nm² at 2.94–3.41 Å", "structure": {"cell_A": [[0.0, 8.368, 0.0], [-10.652, 0.0, 0.0], [0.0, 0.0, 38.4]], "symbols": "Ge Ge Ir Ir Ir Ir Ge Ge Ge Ge Ir Ir Ir Ir Ge Ge Ge Ge Ir Ir Ir Ir Ge Ge Ge Ge Ir Ir Ir Ir Ge Ge Ge Ge Ir Ir Ir Ir Ge Ge Ge Ge Ir Ir Ir Ir Ge Ge Ge Ge Ir Ir Ir Ir Ge Ge Ge Ge Ir Ir Ir Ir Ge Ge Ge Ge Ir Ir Ir Ir Ge Ge Si Y Si Si Y Si Si Y Si Si Y Si Si Y Si Si Y Si Si Y Si Si Y Si Si Y Si Si Y Si Si Y Si Si Y Si Si Y Si Si Y Si Si Y Si Si Y Si Si Y Si Si Y Si Si Y Si Si Y Si", "substrate_atoms": 72, "positions_from_the_learned_potential_A": [[-6.22, 4.12, 7.06], [-6.22, 0.56, 7.59], [-4.45, 2.37, 7.75], [-6.22, 6.48, 7.91], [-4.44, 8.37, 9.4], [-6.22, 4.11, 9.5], [-4.44, 5.87, 9.5], [-4.44, 2.38, 10.2], [-6.22, 0.28, 11.12], [-6.21, 5.19, 11.78], [-4.44, 6.91, 11.86], [-6.21, 2.7, 11.9], [-4.54, 4.76, 13.68], [-6.24, 0.47, 13.67], [-4.46, 2.22, 13.67], [-4.44, 7.17, 14.4], [-6.25, 5.06, 15.51], [-6.3, 1.65, 15.94], [-4.4, 3.24, 15.98], [-6.38, 7.48, 16.23], [-5.2, 1.18, 18.18], [-5.41, 5.43, 18.17], [-4.28, 7.43, 17.42], [-4.14, 3.36, 18.34], [-2.67, 4.12, 7.06], [-2.67, 0.56, 7.59], [-0.9, 2.37, 7.75], [-2.67, 6.48, 7.91], [-0.89, 8.37, 9.4], [-2.67, 4.11, 9.5], [-0.89, 5.87, 9.5], [-0.89, 2.38, 10.2], [-2.67, 0.28, 11.12], [-2.66, 5.19, 11.78], [-0.89, 6.91, 11.86], [-2.66, 2.7, 11.9], [-0.83, 4.66, 13.57], [-2.69, 0.46, 13.59], [-0.88, 2.17, 13.69], [-0.79, 7.13, 14.21], [-2.63, 5.03, 15.23], [-2.66, 1.54, 15.84], [-0.88, 3.28, 15.97], [-2.4, 7.41, 16.01], [-1.11, 1.03, 17.72], [-2.51, 5.18, 17.84], [-0.89, 7.05, 18.0], [-0.98, 3.34, 18.42], [-9.77, 4.12, 7.06], [-9.77, 0.56, 7.59], [-8.0, 2.37, 7.75], [-9.77, 6.48, 7.91], [-7.99, 8.37, 9.4], [-9.77, 4.11, 9.5], [-7.99, 5.87, 9.5], [-7.99, 2.38, 10.2], [-9.77, 0.28, 11.12], [-9.76, 5.19, 11.78], [-7.99, 6.91, 11.86], [-9.76, 2.7, 11.9], [-7.98, 4.73, 13.68], [-9.7, 0.48, 13.61], [-7.98, 2.26, 13.72], [-8.02, 7.13, 14.37], [-9.79, 5.06, 15.38], [-9.81, 1.53, 15.94], [-8.14, 3.24, 16.11], [-9.88, 7.47, 16.14], [-7.89, 1.95, 18.7], [-9.93, 5.18, 18.01], [-8.17, 8.03, 17.79], [-7.6, 4.45, 18.18], [-9.84, 5.3, 31.34], [-7.63, 3.21, 30.68], [-0.04, 3.2, 30.53], [-6.77, 5.3, 28.61], [-9.85, 5.3, 28.19], [-7.54, 3.21, 27.78], [-9.14, 3.21, 26.04], [-6.86, 5.3, 25.62], [-9.9, 5.3, 25.19], [-0.87, 5.3, 23.5], [-9.21, 3.2, 23.0], [-6.8, 5.33, 22.61], [-8.41, 5.25, 20.97], [-6.17, 7.58, 20.1], [-9.38, 3.4, 19.76], [-4.51, 3.21, 31.34], [-2.31, 1.12, 30.68], [-5.36, 1.11, 30.53], [-1.44, 3.21, 28.61], [-4.53, 3.21, 28.19], [-2.22, 1.12, 27.78], [-3.81, 1.12, 26.04], [-1.53, 3.21, 25.62], [-4.58, 3.21, 25.19], [-6.2, 3.22, 23.51], [-3.85, 1.16, 23.06], [-1.58, 3.2, 22.63], [-3.11, 3.02, 20.83], [-0.87, 5.3, 20.61], [-3.07, 0.95, 19.08], [-9.84, 1.11, 31.34], [-7.63, 7.39, 30.68], [-0.04, 7.39, 30.53], [-6.77, 1.12, 28.61], [-9.85, 1.12, 28.19], [-7.54, 7.39, 27.78], [-9.14, 7.4, 26.04], [-6.86, 1.12, 25.62], [-9.9, 1.12, 25.19], [-0.85, 1.11, 23.5], [-9.17, 7.4, 22.96], [-6.85, 1.13, 22.56], [-8.43, 1.12, 20.84], [-6.07, 3.25, 20.55], [-9.27, 7.02, 19.72], [-4.51, 7.39, 31.34], [-2.31, 5.3, 30.68], [-5.36, 5.3, 30.53], [-1.44, 7.39, 28.61], [-4.53, 7.39, 28.19], [-2.22, 5.3, 27.78], [-3.81, 5.3, 26.04], [-1.53, 7.4, 25.62], [-4.58, 7.4, 25.19], [-6.13, 7.42, 23.44], [-3.84, 5.26, 23.0], [-1.6, 7.41, 22.62], [-3.16, 7.64, 20.88], [-0.63, 1.08, 20.57], [-3.77, 5.49, 19.91]], "relaxed_positions_A": [[-6.22, 4.12, 7.06], [-6.22, 0.56, 7.59], [-4.45, 2.37, 7.75], [-6.22, 6.48, 7.91], [-4.44, 8.37, 9.4], [-6.22, 4.11, 9.5], [-4.44, 5.87, 9.5], [-4.44, 2.38, 10.2], [-6.22, 0.28, 11.12], [-6.21, 5.19, 11.78], [-4.44, 6.91, 11.86], [-6.21, 2.7, 11.9], [-4.55, 4.71, 13.67], [-6.22, 0.43, 13.67], [-4.46, 2.19, 13.65], [-4.42, 7.12, 14.37], [-6.25, 4.99, 15.48], [-6.28, 1.61, 15.92], [-4.37, 3.19, 15.96], [-6.42, 7.42, 16.24], [-5.18, 1.06, 18.17], [-5.45, 5.38, 18.18], [-4.3, 7.32, 17.38], [-4.19, 3.28, 18.32], [-2.67, 4.12, 7.06], [-2.67, 0.56, 7.59], [-0.9, 2.37, 7.75], [-2.67, 6.48, 7.91], [-0.89, 8.37, 9.4], [-2.67, 4.11, 9.5], [-0.89, 5.87, 9.5], [-0.89, 2.38, 10.2], [-2.67, 0.28, 11.12], [-2.66, 5.19, 11.78], [-0.89, 6.91, 11.86], [-2.66, 2.7, 11.9], [-0.84, 4.65, 13.58], [-2.68, 0.44, 13.6], [-0.88, 2.16, 13.7], [-0.8, 7.11, 14.21], [-2.64, 4.99, 15.22], [-2.66, 1.49, 15.85], [-0.9, 3.24, 16.0], [-2.38, 7.36, 16.04], [-1.1, 0.97, 17.75], [-2.52, 5.12, 17.86], [-0.88, 6.98, 17.99], [-1.01, 3.27, 18.46], [-9.77, 4.12, 7.06], [-9.77, 0.56, 7.59], [-8.0, 2.37, 7.75], [-9.77, 6.48, 7.91], [-7.99, 8.37, 9.4], [-9.77, 4.11, 9.5], [-7.99, 5.87, 9.5], [-7.99, 2.38, 10.2], [-9.77, 0.28, 11.12], [-9.76, 5.19, 11.78], [-7.99, 6.91, 11.86], [-9.76, 2.7, 11.9], [-7.97, 4.69, 13.66], [-9.7, 0.47, 13.62], [-7.96, 2.21, 13.69], [-8.02, 7.1, 14.36], [-9.79, 5.0, 15.34], [-9.84, 1.49, 15.96], [-8.13, 3.19, 16.09], [-9.86, 7.41, 16.14], [-7.9, 1.9, 18.69], [-9.96, 5.06, 17.96], [-8.15, 7.98, 17.84], [-7.62, 4.41, 18.15], [-9.92, 5.31, 31.36], [-7.71, 3.22, 30.7], [-0.12, 3.21, 30.55], [-6.85, 5.31, 28.63], [-9.93, 5.31, 28.22], [-7.62, 3.22, 27.8], [-9.22, 3.22, 26.06], [-6.94, 5.31, 25.64], [-9.98, 5.31, 25.21], [-0.89, 5.3, 23.52], [-9.22, 3.19, 23.08], [-6.77, 5.37, 22.65], [-8.37, 5.21, 21.04], [-6.17, 7.53, 20.23], [-9.38, 3.38, 19.77], [-4.59, 3.22, 31.36], [-2.39, 1.13, 30.7], [-5.44, 1.12, 30.55], [-1.52, 3.22, 28.63], [-4.61, 3.22, 28.22], [-2.3, 1.12, 27.8], [-3.89, 1.13, 26.06], [-1.61, 3.22, 25.64], [-4.66, 3.22, 25.21], [-6.22, 3.25, 23.52], [-3.86, 1.15, 23.12], [-1.58, 3.19, 22.68], [-3.09, 3.03, 20.87], [-0.9, 5.25, 20.65], [-3.06, 0.89, 19.12], [-9.92, 1.12, 31.36], [-7.71, 7.4, 30.7], [-0.12, 7.4, 30.55], [-6.85, 1.12, 28.63], [-9.93, 1.13, 28.22], [-7.62, 7.4, 27.8], [-9.22, 7.41, 26.06], [-6.94, 1.13, 25.64], [-9.98, 1.13, 25.21], [-0.86, 1.11, 23.49], [-9.17, 7.4, 23.03], [-6.8, 1.17, 22.59], [-8.38, 1.15, 20.88], [-6.09, 3.25, 20.57], [-9.29, 6.83, 19.63], [-4.59, 7.4, 31.36], [-2.39, 5.31, 30.7], [-5.44, 5.31, 30.55], [-1.52, 7.4, 28.63], [-4.61, 7.4, 28.22], [-2.3, 5.31, 27.8], [-3.89, 5.31, 26.06], [-1.61, 7.4, 25.64], [-4.66, 7.4, 25.21], [-6.16, 7.46, 23.44], [-3.84, 5.3, 23.06], [-1.56, 7.4, 22.65], [-3.15, 7.57, 20.93], [-0.63, 1.07, 20.6], [-3.78, 5.43, 19.91]], "largest_force_eV_per_A": 0.026}, "notes_on_the_results": {"warnings": ["The joined cell has rearranged, moving an atom of Ir in IrGe by 1.3 Å and an atom of Si in YSi₂ by 1.3 Å, and another search could end elsewhere.", "The crystals have begun to react or mix, and the values include that. These atoms have lost at least half of their shortest bonds to their own crystal, and are bonded to the other: 1 Si of YSi₂ (from Si to Ge)."]}, "run_times": ["structure search with the learned potential PET-MAD and D3 (132 atoms): 306 s on 16 vCPUs (AMD EPYC).", "r²SCAN+rVV10 relaxation of a slab in our DFT code, 3 runs (60 to 132 atoms): 88 to 442 s each on 16 vCPUs (AMD EPYC, Intel Xeon).", "r²SCAN+rVV10 single point of a slab in our DFT code, 3 runs (60 to 132 atoms): 57 to 358 s each on 16 vCPUs (AMD EPYC, Intel Xeon)."]}